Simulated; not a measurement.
{"material": "Y₃Si₅ on InAlAs₂(110)", "family": "semiconductors under one contact", "design": {"semiconductor": "InAlAs2", "face": "(110)", "contact": "Y3Si5"}, "name": "Y₃Si₅ on InAlAs₂(110)", "semiconductor": "InAlAs2", "semiconductor_face": "(110)", "contact": "Y3Si5", "contact_structure": "AlB₂ type with ordered vacancies", "contact_space_group": "P-62m", "spin": "none, so any magnetic order is left out", "terminating_element": null, "segregated_element": null, "method": "Periodic cells of alternating semiconductor and contact, each with two interfaces and its own orientation of the contact, which takes the strain. The learned potential PET-MAD chose each cell's endings and arrangement. Our DFT code then relaxed all but the semiconductor's middle in r²SCAN (PAW, 480 eV). A barrier joins r²SCAN's Fermi level to the bulk's HSE06 band edges through the electrostatic potential in that middle, with spin–orbit coupling in the valence edge. It and the interface energy are means of the cell's two interfaces. The interface energy is against the bulk semiconductor and the strained contact, whose strain energy is the learned potential's, at the chemical potentials given, which are in the middle of any range that is left free, and against the pure element for any added atoms. That with no reservoir has each cell at the potentials that favour it least, of those that the two crystals allow with the difference between the two mixed elements held as given. A relaxation has settled once its forces are under 0.12 eV/Å and the next step promises under 0.03 eV, or once they are under 0.35 eV/Å and two steps have gained under 0.03 eV.", "check_against_measurements": {"summary": "The calculated electron barriers were compared with 84 published values, for cleanly laid metals and a few silicides on 16 semiconductors, and their difference between two semiconductors under one contact was 0.42 eV off (root mean square), or 0.38 eV without two partly finished cases. Diamond, SiC, GaN and ZnO were then set aside, as their barriers had been 0.6 to 1.2 eV off in separate checks of changing the contact, and on the other eleven it was 0.30 eV off, against 0.58 eV for predicting none, with barriers that were 0.16 eV too low on average, and nearly 0.4 eV on ZnS, ZnTe and CdTe. The difference between two contacts on one III–V crystal was worse than predicting none, and so was that between two nitrides or other such compounds on Si or Ge. On Ge, counting a later comparison, six of the seven contacts that were calculated under 0.35 eV measure 0.49 to 0.60. The ordered alloys, InAs, GaSb, AlSb, AlP, BP, BAs, BeTe, CdSe, the polar faces of CdS, compound contacts on any of these but Si and Ge, hole barriers, interface energies and the effect of changing the face are unchecked.", "properties": {"electron barrier": {"bar": "missed, with an error in a change of 0.42 eV, against a bar of 0.40 and 1.50 for predicting no change, once two partly finished cases are counted", "least_change_taken_as_resolved": "0.45 eV"}}, "failed": {"a barrier's change between two contacts on one III–V crystal": "an error in a change of 0.22 eV, against a bar of 0.40 and 0.17 for predicting no change", "a barrier's change between two nitrides or other such compounds on Si or Ge": "an error in a change of 0.36 eV, against a bar of 0.40 and 0.26 for predicting no change"}}, "notes": ["arsenic's chemical potential is against its layers as r²SCAN relaxed them, which lie much further apart than in grey arsenic", "every interface is clean and at 0 K; the search lets the outer 3 to 4 Å of each crystal mix, which for a reactive metal can take up most or all of the contact, as that may be only 11 Å thick", "the search is short and can miss the lowest arrangement, and the barriers have no image lowering or band bending", "the k-mesh is shifted to leave out the zone's centre, so states at a band's very edge aren't sampled; a negative barrier means that the Fermi level lies in the band, and its size is rough", "VASP supplied the band edges' small steps from the k-mesh to the true extrema, and the spin–orbit shift", "the two mixed elements' chemical potentials differ as the energies of formation of InAs and AlAs do, or as nearly as the contact allows", "InAlAs₂ is an ordered crystal, which stands for the alloy with equal parts"], "caution": "Some of these results are doubtful; see the notes after them.", "electron_barrier_eV": 0.4, "hole_barrier_eV": 0.96, "hse06_band_gap_eV": 1.36, "interface_energy_J_per_m2": -0.09, "interface_energy_with_no_reservoir_J_per_m2": 0.52, "values_are": "means over the cells", "cells_without_a_result": 0, "barrier_standard_error_eV": 0.14, "barrier_standard_error_is": "from the 0.14 eV by which such a contact's cells usually scatter", "chemical_potentials_against_the_elements_eV": {"In": -0.37, "Al": -0.85, "As": -0.37, "Y": -0.96, "Si": -0.58}, "cells": [{"contact_face": "(11-20)", "contact_strains_percent": [2.6, -0.2], "area_angstrom2": 98.1, "formula": "Al24As53In28Si41Y32", "electron_barrier_eV": 0.4, "hole_barrier_eV": 0.96, "interface_energy_J_per_m2": -0.09, "rough_electron_barriers_at_the_semiconductors_upper_and_lower_faces_from_the_field_in_its_middle_eV": [0.49, 0.31], "k_mesh": [4, 2, 1], "largest_force_eV_per_angstrom": 0.115, "relaxation_settled": true, "thickest_mixed_layer_angstrom": 1.1, "contact_atoms": 73, "contact_atoms_over_3.6_angstrom_from_the_semiconductors": 54, "structure_from_the_learned_potential": {"lattice_angstrom": [[8.311, 0.0, 0.0], [0.0, 11.803, 0.0], [-4.187, 3.493, 43.399]], "species": ["Si", "Si", "Si", "Si", "Si", "Si", "Si", "Si", "Si", "Y", "Y", "Y", "Y", "Y", "Y", "As", "Y", "In", "In", "As", "As", "In", "As", "As", "In", "As", "As", "Al", "Al", "Al", "Al", "As", "As", "As", "As", "As", "As", "In", "In", "In", "In", "Al", "Al", "Al", "Al", "As", "As", "As", "As", "As", "As", "As", "As", "In", "In", "In", "In", "Al", "As", "Al", "As", "Al", "As", "Al", "As", "As", "As", "As", "As", "In", "In", "In", "In", "Al", "As", "Al", "As", "Al", "As", "Al", "As", "As", "As", "As", "As", "In", "In", "In", "In", "Al", "As", "Al", "As", "Al", "As", "Al", "As", "As", "As", "As", "As", "In", "In", "In", "In", "Al", "Al", "As", "Al", "Al", "As", "As", "As", "As", "As", "As", "As", "In", "In", "In", "Y", "In", "Y", "Y", "Y", "Y", "Y", "Y", "Si", "Si", "Si", "Si", "Si", "Si", "Si", "Si", "Si", "Si", "Y", "Y", "Y", "Y", "Y", "Y", "Si", "Si", "Si", "Si", "Si", "Si", "Si", "Si", "Si", "Si", "Y", "Y", "Y", "Y", "Y", "Y", "Si", "Si", "Si", "Si", "Si", "Si", "Si", "Si", "Si", "Si", "Y", "Y", "Y", "Y", "Y", "Y", "Si", "Si"], "cartesian_positions_angstrom": [[2.092, 10.783, -18.293], [2.091, 6.9, -18.26], [6.25, 10.614, -18.297], [6.248, 7.056, -18.137], [6.25, 1.077, -17.452], [6.246, 4.835, -17.2], [2.091, 4.849, -17.019], [2.093, 0.941, -16.826], [2.096, 8.84, -16.833], [8.28, 2.938, -16.227], [4.216, 2.938, -16.226], [4.299, 10.855, -16.247], [8.197, 10.849, -16.249], [8.335, 6.717, -16.047], [4.159, 6.718, -16.045], [6.25, 1.008, -15.095], [2.083, 0.276, -13.962], [6.246, 8.567, -13.969], [2.088, 3.338, -13.76], [8.267, 4.873, -13.687], [4.227, 4.865, -13.689], [2.088, 8.331, -13.759], [4.096, 10.242, -13.417], [0.078, 10.238, -13.414], [6.25, 3.201, -13.319], [6.242, 7.316, -11.556], [2.088, 1.46, -11.478], [4.197, 5.923, -11.417], [8.288, 5.926, -11.413], [4.167, 11.74, -11.401], [8.319, 11.737, -11.399], [6.244, 1.33, -11.457], [2.088, 7.176, -11.373], [4.206, 4.542, -9.362], [8.272, 4.542, -9.361], [4.155, 10.45, -9.323], [0.014, 10.448, -9.322], [6.238, 8.846, -9.43], [2.084, 8.83, -9.36], [6.238, 2.9, -9.319], [2.082, 3.023, -9.303], [4.169, 5.905, -7.27], [8.302, 5.905, -7.27], [4.152, 11.799, -7.255], [0.007, 11.799, -7.255], [6.236, 7.27, -7.312], [2.08, 1.35, -7.287], [2.081, 7.238, -7.273], [6.236, 1.321, -7.254], [8.311, 10.455, -5.194], [8.311, 4.554, -5.194], [4.156, 10.455, -5.194], [4.156, 4.554, -5.194], [6.233, 8.852, -5.194], [6.233, 2.951, -5.194], [2.078, 8.852, -5.194], [2.078, 2.951, -5.194], [8.311, 0.0, -3.117], [6.233, 7.249, -3.117], [8.311, 5.901, -3.117], [6.233, 1.348, -3.117], [4.156, 0.0, -3.117], [2.078, 7.249, -3.117], [4.156, 5.901, -3.117], [2.078, 1.348, -3.117], [8.311, 10.455, -1.039], [8.311, 4.554, -1.039], [4.156, 10.455, -1.039], [4.156, 4.554, -1.039], [6.233, 8.852, -1.039], [6.233, 2.951, -1.039], [2.078, 8.852, -1.039], [2.078, 2.951, -1.039], [8.311, 0.0, 1.039], [6.233, 7.249, 1.039], [8.311, 5.901, 1.039], [6.233, 1.348, 1.039], [4.156, 0.0, 1.039], [2.078, 7.249, 1.039], [4.156, 5.901, 1.039], [2.078, 1.348, 1.039], [8.311, 10.455, 3.117], [8.311, 4.554, 3.117], [4.156, 10.455, 3.117], [4.156, 4.554, 3.117], [6.233, 8.852, 3.117], [6.233, 2.951, 3.117], [2.078, 8.852, 3.117], [2.078, 2.951, 3.117], [8.311, 0.0, 5.194], [6.233, 7.249, 5.194], [8.311, 5.901, 5.194], [6.233, 1.348, 5.194], [4.156, 0.0, 5.194], [2.078, 7.249, 5.194], [4.156, 5.901, 5.194], [2.078, 1.348, 5.194], [0.011, 10.421, 7.231], [4.14, 10.423, 7.233], [8.295, 4.559, 7.288], [4.167, 4.558, 7.288], [2.074, 3.004, 7.214], [6.231, 2.94, 7.277], [6.229, 8.835, 7.293], [2.074, 8.793, 7.342], [8.261, 11.792, 9.249], [4.207, 11.794, 9.251], [2.076, 1.424, 9.363], [8.29, 5.873, 9.386], [4.157, 5.871, 9.387], [6.234, 1.395, 9.406], [6.223, 7.23, 9.353], [2.069, 7.214, 9.456], [4.25, 10.353, 11.298], [8.228, 10.347, 11.292], [8.201, 4.78, 11.601], [4.239, 4.774, 11.602], [6.223, 2.915, 11.627], [2.062, 3.307, 11.643], [2.088, 8.571, 11.77], [2.077, 12.003, 11.826], [6.243, 8.359, 11.756], [8.297, 2.6, 14.014], [4.14, 2.602, 14.013], [8.257, 10.257, 14.116], [4.177, 10.253, 14.12], [8.281, 6.392, 14.038], [4.148, 6.39, 14.037], [2.064, 0.474, 14.728], [2.061, 8.273, 15.015], [6.217, 0.499, 14.847], [6.217, 8.337, 14.99], [2.061, 4.552, 15.079], [6.216, 4.53, 14.964], [2.06, 10.342, 16.212], [2.062, 2.468, 16.161], [6.216, 10.365, 16.299], [6.216, 2.477, 16.206], [8.288, 0.522, 17.248], [4.146, 0.522, 17.249], [8.302, 4.363, 17.29], [4.129, 4.362, 17.29], [8.291, 8.467, 17.318], [4.14, 8.467, 17.32], [2.059, 6.444, 18.07], [6.219, 6.408, 16.488], [2.062, 10.674, 18.61], [6.217, 10.64, 18.654], [2.063, 2.207, 18.556], [6.218, 2.232, 18.575], [2.059, 8.402, 19.514], [6.217, 8.328, 19.445], [2.06, 4.467, 19.486], [6.216, 4.541, 19.379], [8.296, 6.431, 20.521], [4.136, 6.432, 20.522], [8.295, 10.248, 20.681], [4.136, 10.247, 20.681], [8.288, 2.591, 20.632], [4.144, 2.592, 20.633], [2.061, 0.503, 21.365], [6.217, 0.521, 21.241], [2.06, 4.784, 21.88], [6.218, 4.636, 21.772], [2.062, 8.108, 21.9], [6.218, 8.187, 21.855], [2.061, 2.496, 22.755], [6.218, 2.436, 22.76], [2.058, 10.375, 22.857], [6.215, 10.428, 22.782], [8.276, 0.525, 23.906], [4.156, 0.525, 23.902], [8.25, 4.428, 23.935], [4.183, 4.426, 23.933], [8.27, 8.464, 24.012], [4.161, 8.465, 24.012], [2.06, 6.478, 24.524], [6.216, 6.378, 24.972]]}, "structure_relaxed_in_r2scan": {"lattice_angstrom": [[8.311, 0.0, 0.0], [0.0, 11.803, 0.0], [-4.187, 3.472, 43.415]], "species": ["Si", "Si", "Si", "Si", "Si", "Si", "Si", "Si", "Si", "Y", "Y", "Y", "Y", "Y", "Y", "As", "Y", "In", "In", "As", "As", "In", "As", "As", "In", "As", "As", "Al", "Al", "Al", "Al", "As", "As", "As", "As", "As", "As", "In", "In", "In", "In", "Al", "Al", "Al", "Al", "As", "As", "As", "As", "As", "As", "As", "As", "In", "In", "In", "In", "Al", "As", "Al", "As", "Al", "As", "Al", "As", "As", "As", "As", "As", "In", "In", "In", "In", "Al", "As", "Al", "As", "Al", "As", "Al", "As", "As", "As", "As", "As", "In", "In", "In", "In", "Al", "As", "Al", "As", "Al", "As", "Al", "As", "As", "As", "As", "As", "In", "In", "In", "In", "Al", "Al", "As", "Al", "Al", "As", "As", "As", "As", "As", "As", "As", "In", "In", "In", "Y", "In", "Y", "Y", "Y", "Y", "Y", "Y", "Si", "Si", "Si", "Si", "Si", "Si", "Si", "Si", "Si", "Si", "Y", "Y", "Y", "Y", "Y", "Y", "Si", "Si", "Si", "Si", "Si", "Si", "Si", "Si", "Si", "Si", "Y", "Y", "Y", "Y", "Y", "Y", "Si", "Si", "Si", "Si", "Si", "Si", "Si", "Si", "Si", "Si", "Y", "Y", "Y", "Y", "Y", "Y", "Si", "Si"], "cartesian_positions_angstrom": [[2.091, 10.832, -18.292], [2.091, 6.919, -18.239], [6.246, 10.676, -18.305], [6.247, 7.004, -18.177], [6.247, 1.126, -17.445], [6.246, 4.818, -17.208], [2.091, 4.859, -17.039], [2.091, 0.959, -16.868], [2.091, 8.897, -16.849], [8.284, 2.953, -16.244], [4.208, 2.954, -16.244], [4.293, 10.899, -16.259], [8.2, 10.898, -16.26], [8.352, 6.742, -16.087], [4.141, 6.742, -16.088], [6.245, 1.03, -15.078], [2.089, 0.283, -13.997], [6.244, 8.589, -13.955], [2.089, 3.347, -13.74], [8.256, 4.873, -13.671], [4.235, 4.872, -13.672], [2.088, 8.33, -13.756], [4.093, 10.217, -13.408], [0.082, 10.217, -13.409], [6.245, 3.198, -13.323], [6.242, 7.317, -11.533], [2.086, 1.437, -11.476], [4.196, 5.922, -11.41], [8.288, 5.922, -11.41], [4.163, 11.725, -11.413], [8.321, 11.725, -11.412], [6.242, 1.32, -11.463], [2.086, 7.17, -11.356], [4.21, 4.533, -9.355], [8.268, 4.533, -9.355], [4.156, 10.447, -9.317], [0.011, 10.447, -9.317], [6.239, 8.848, -9.422], [2.084, 8.835, -9.367], [6.239, 2.878, -9.331], [2.083, 3.019, -9.328], [4.168, 5.902, -7.276], [8.305, 5.903, -7.276], [4.152, 11.802, -7.261], [0.01, 11.801, -7.261], [6.237, 7.269, -7.302], [2.081, 1.361, -7.29], [2.081, 7.246, -7.271], [6.237, 1.322, -7.244], [8.311, 10.455, -5.194], [8.311, 4.554, -5.194], [4.156, 10.455, -5.194], [4.156, 4.554, -5.194], [6.233, 8.852, -5.194], [6.233, 2.951, -5.194], [2.078, 8.852, -5.194], [2.078, 2.951, -5.194], [8.311, 0.0, -3.117], [6.233, 7.249, -3.117], [8.311, 5.901, -3.117], [6.233, 1.348, -3.117], [4.156, 0.0, -3.117], [2.078, 7.249, -3.117], [4.156, 5.901, -3.117], [2.078, 1.348, -3.117], [8.311, 10.455, -1.039], [8.311, 4.554, -1.039], [4.156, 10.455, -1.039], [4.156, 4.554, -1.039], [6.233, 8.852, -1.039], [6.233, 2.951, -1.039], [2.078, 8.852, -1.039], [2.078, 2.951, -1.039], [8.311, 0.0, 1.039], [6.233, 7.249, 1.039], [8.311, 5.901, 1.039], [6.233, 1.348, 1.039], [4.156, 0.0, 1.039], [2.078, 7.249, 1.039], [4.156, 5.901, 1.039], [2.078, 1.348, 1.039], [8.311, 10.455, 3.117], [8.311, 4.554, 3.117], [4.156, 10.455, 3.117], [4.156, 4.554, 3.117], [6.233, 8.852, 3.117], [6.233, 2.951, 3.117], [2.078, 8.852, 3.117], [2.078, 2.951, 3.117], [8.311, 0.0, 5.194], [6.233, 7.249, 5.194], [8.311, 5.901, 5.194], [6.233, 1.348, 5.194], [4.156, 0.0, 5.194], [2.078, 7.249, 5.194], [4.156, 5.901, 5.194], [2.078, 1.348, 5.194], [0.009, 10.425, 7.226], [4.14, 10.426, 7.227], [8.29, 4.541, 7.273], [4.173, 4.54, 7.272], [2.075, 2.993, 7.233], [6.232, 2.915, 7.3], [6.23, 8.845, 7.289], [2.075, 8.804, 7.327], [8.265, 11.762, 9.278], [4.198, 11.765, 9.278], [2.074, 1.404, 9.369], [8.296, 5.878, 9.36], [4.156, 5.876, 9.36], [6.232, 1.369, 9.413], [6.226, 7.232, 9.324], [2.072, 7.215, 9.391], [4.218, 10.311, 11.31], [8.254, 10.298, 11.306], [8.196, 4.792, 11.576], [4.246, 4.79, 11.576], [6.222, 2.923, 11.616], [2.065, 3.342, 11.673], [2.089, 8.446, 11.785], [2.072, 12.002, 11.836], [6.236, 8.313, 11.767], [8.281, 2.608, 14.036], [4.157, 2.607, 14.036], [8.257, 10.262, 14.142], [4.179, 10.259, 14.144], [8.296, 6.422, 14.05], [4.136, 6.422, 14.048], [2.062, 0.475, 14.81], [2.061, 8.346, 14.998], [6.219, 0.496, 14.913], [6.218, 8.37, 15.014], [2.063, 4.532, 14.988], [6.218, 4.525, 14.943], [2.06, 10.339, 16.257], [2.062, 2.503, 16.166], [6.216, 10.353, 16.322], [6.217, 2.513, 16.222], [8.275, 0.522, 17.267], [4.158, 0.522, 17.268], [8.307, 4.394, 17.294], [4.127, 4.395, 17.294], [8.294, 8.467, 17.346], [4.137, 8.466, 17.344], [2.06, 6.453, 18.126], [6.217, 6.429, 16.437], [2.06, 10.697, 18.652], [6.216, 10.603, 18.671], [2.061, 2.244, 18.552], [6.216, 2.331, 18.569], [2.06, 8.429, 19.519], [6.216, 8.275, 19.415], [2.061, 4.469, 19.482], [6.216, 4.637, 19.344], [8.312, 6.44, 20.555], [4.12, 6.44, 20.554], [8.298, 10.249, 20.71], [4.133, 10.249, 20.709], [8.293, 2.606, 20.641], [4.139, 2.606, 20.641], [2.06, 0.516, 21.436], [6.216, 0.521, 21.352], [2.061, 4.724, 21.869], [6.216, 4.574, 21.739], [2.06, 8.147, 21.912], [6.216, 8.274, 21.819], [2.06, 2.496, 22.782], [6.216, 2.448, 22.779], [2.06, 10.373, 22.867], [6.215, 10.419, 22.819], [8.26, 0.534, 23.94], [4.171, 0.534, 23.941], [8.239, 4.408, 23.952], [4.192, 4.408, 23.952], [8.253, 8.494, 24.023], [4.178, 8.493, 24.023], [2.059, 6.491, 24.513], [6.215, 6.369, 24.989]]}}], "notes_on_the_results": {"notes": ["a negative interface energy may mean that the two crystals gain by reacting, or may come from where a free chemical potential was put in its range. The barrier is that of the arrangements found, and another search could give a different one", "the search could add or remove atoms at the chemical potentials given, as if from a reservoir, and the interface energy includes what that gained; had the two crystals been their only source, with pure elements left over or the alloy's proportions shifted, the same cells would give 0.52 J/m², or less if those elements reacted in turn"]}, "run_times": ["structure search with the learned potential PET-MAD (178 atoms): 723 s on 16 vCPUs (AMD EPYC).", "r²SCAN relaxation in our DFT code (178 atoms): 299 s on 16 vCPUs (AMD EPYC).", "r²SCAN single point in our DFT code (178 atoms): 344 s on 60 vCPUs (Intel Xeon)."]}